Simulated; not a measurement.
{"formula": "Ni3Fe2V(PO4)6", "space_group": "R3", "property": "orbital make-up of the electronic states", "method": {"name": "r²SCAN+U (U = 2.4 eV on Ni, 2.5 eV on Fe and 1 eV on V), with Löwdin's projections of the states", "program": "our DFT code", "known_error": "In our tests on eleven compounds of Cr to Ni, VASP's U, which acts on other orbitals than our DFT code's, gave the d states 1 to 9 points more of the valence edge, in one made the lowest empty state another band's, and moved the d states' centre up by up to 0.4 eV and the anion's p down by up to 0.6 in the five where those were compared, while another choice of orbitals often changes a share by 10 to 60% of itself."}, "notes": ["Our DFT code projects the states on free atoms' orbitals, made orthogonal by Löwdin's method, and our own script averages over energy, so counts and shares are approximate.", "A shell's centre is the mean energy of the middle 80% of its filled states, over all its element's atoms, and its marks are the means around their 10% and 90% points. Its count includes its share of the bonds, so a formally empty shell has one too.", "What a shell has below the lowest energy that is counted, as in the 2s bands of N, O and F, is left out, so its count can be short.", "Energies are from the Fermi level, and states are counted down to −12 eV. A shell may have gaps between its marks, so its centre is a mean and needn't be a level. Weight in a distant band can pull a mark far out, and the centre too.", "The U lowers the filled states of the shell that it acts on and raises the empty ones, so these figures depend on its size.", "Densities of states are of both spins, and are converged to about 5%, except beside narrow peaks and in dips. Those at the Fermi level are averaged over about 0.1 eV, so beside a steep edge they take in its tail.", "The rest of the states lies in shells that aren't named, such as most elements' outer s, or in no orbital, as between the atoms. Most metals' empty p shells aren't projected on, so their neighbours' counts and shares take in part of that weight.", "The remaining notes are on the crystal's structure and ground state.", "r²SCAN+U can choose the wrong magnetic order, or give one to a crystal that really has none."], "caution": "The crystal's structure or ground state is in some doubt; see the notes after the results.", "structure": {"cell": {"a": 8.545, "c": 19.934}, "sites": [["Ni", "3a", 0, 0, 0], ["Ni", "3a", 0, 0, 0.2144], ["Ni", "3a", 0, 0, 0.4979], ["Fe", "3a", 0, 0, 0.3586], ["Fe", "3a", 0, 0, 0.8581], ["V", "3a", 0, 0, 0.709], ["P", "9b", 0.0377, 0.6692, 0.7728], ["P", "9b", 0.0375, 0.3689, 0.2706], ["O", "9b", 0.0041, 0.8368, 0.7796], ["O", "9b", 0.0164, 0.186, 0.2907], ["O", "9b", 0.0194, 0.1898, 0.6659], ["O", "9b", 0.1315, 0.6743, 0.8366], ["O", "9b", 0.1359, 0.6784, 0.7093], ["O", "9b", 0.1485, 0.4559, 0.2102], ["O", "9b", 0.1616, 0.6719, 0.0952], ["O", "9b", 0.1665, 0.4836, 0.5938]], "relaxed_in": "r²SCAN+U (U = 2.4 eV on Ni, 2.5 eV on Fe and 1 eV on V)", "starting_structure": "a calculated one from the Alexandria database"}, "values": {"filled_shells": {"Ni 3d": {"electrons_per_atom": 8.1, "centre_eV": -2.55, "lower_mark_eV": -5.5, "upper_mark_eV": -0.7}, "Fe 3d": {"electrons_per_atom": 5.6, "centre_eV": -7.05, "lower_mark_eV": -8.9, "upper_mark_eV": -3.3}, "V 3d": {"electrons_per_atom": 2.9, "centre_eV": -4.94, "lower_mark_eV": -8.5, "upper_mark_eV": -1.6}, "P 3p": {"electrons_per_atom": 1.0, "centre_eV": -5.62, "lower_mark_eV": -7.9, "upper_mark_eV": -2.4}, "O 2p": {"electrons_per_atom": 5.0, "centre_eV": -3.57, "lower_mark_eV": -7.5, "upper_mark_eV": -0.8}}, "states_at_the_fermi_level_per_eV_per_atom": 0.18, "mean_states_per_eV_per_atom_in_ranges_from_the_fermi_level": {"−1.5 to 0 eV": 0.64, "−0.3 to 0 eV": 0.1, "0 to 0.3 eV": 0.093, "0 to 1.5 eV": 0.18}, "shares_at_the_fermi_level_percent": {"O 2p": 77, "Ni 3d": 19, "Fe 3d": 1, "P 3p": 1, "the rest": 2}, "states_at_the_fermi_level_per_eV_per_atom_of_its_element": {"Ni 3d": 0.42, "Fe 3d": 0.021, "V 3d": 0.02, "P 3p": 0.006, "O 2p": 0.21}}, "ground_state": {"method": "r²SCAN+U", "program": "our DFT code", "energy_above_hull_meV_per_atom": 109, "magnetic_order": "ferrimagnetic", "kind_of_order_is_decided_in_this_method": false}, "notes_on_the_results": {"notes": ["Within 1.5 eV of the Fermi level the density of states, per eV and atom and averaged over about 0.1 eV, is highest (0.90) at −0.85 eV. Unaveraged, it is under 0.002, as in a gap or a very light band, from about +0.11 to +1.11 eV.", "The remaining notes are on the crystal's structure and ground state.", "The magnetic order is undecided, since the lowest states are too close to rank with confidence.", "The electrons with a U may settle in several states, and this is the lowest that a search found in this cell.", "The ground state's Fermi level lies about 0.1 eV below a gap of about 1.0 eV, with 1 hole between them for every 36 atoms.", "The crystal comes out as a metal with its U, which suits insulators: a U favours moments, and an order of charges or orbitals that would open a gap can be missed."]}, "run_times": {"this_property": ["Our DFT code, r²SCAN+U single point with density of states (36 atoms, 5×5×5 k-mesh, 10×10×10 k-mesh for the density of states, spin-polarised): 9.2 min on 16 vCPUs (AMD EPYC)."]}}